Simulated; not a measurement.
{"formula": "LaNiRhSi2", "space_group": "I-4m2", "property": "band gap", "method": {"name": "HSE06, without phonons or spin–orbit coupling", "program": "dft", "known_error": "In our tests HSE06 closed several narrow gaps, of up to 0.3 eV, and an optical one of 0.75 eV. A zero can also be false where the real crystal has a lower symmetry."}, "caution": "The crystal's structure or ground state is in some doubt; see the notes after the results.", "structure": {"cell": {"a": 4.104, "c": 10.109}, "sites": [["La", "2a", 0, 0, 0], ["Ni", "2c", 0, 0.5, 0.25], ["Rh", "2d", 0, 0.5, 0.75], ["Si", "4e", 0, 0, 0.3702]], "relaxed_in": "r²SCAN", "starting_structure": "a calculated one from the Open Quantum Materials Database"}, "values": {"band_gap_eV": 0.0}, "ground_state": {"method": "r²SCAN", "program": "dft", "energy_above_hull_meV_per_atom": 66, "band_gap_eV": 0.0, "magnetic_order": "ferromagnetic"}, "notes_on_the_results": {"notes": ["Neither spin has a gap at the Fermi level in HSE06.", "The remaining notes are on the crystal's structure and ground state.", "The crystal lies 66 meV per atom above another structure of this formula, one built by analogy with a form of LaNiRhSn₂, in space group P4/nmm.", "DFT often gives a metal weak moments that the real one lacks, so this one's may not be real."]}, "run_times": {"this_property": ["HSE06 single point with band energies (5 atoms, 243 k-points, bands at 8 k-points, spin-polarised): 32 s on 16 vCPUs (AMD EPYC).", "HSE06 single point (5 atoms, 243 k-points, spin-polarised): 18 s on 16 vCPUs (AMD EPYC).", "Together these used 13 vCPU-minutes."]}}